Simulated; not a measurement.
{"formula": "CsNaBaBr4", "space_group": "P2_1/m", "property": "Bader charges", "method": {"name": "r²SCAN+rVV10, with Bader's analysis of the density", "program": "our DFT code", "known_error": "In our tests on over 100 crystals, our DFT code's and VASP's mean charges of an element differed by 0.01 e in the median, and by about 0.3 e at most, in perchlorates, where our DFT code's match a calculation with all the electrons."}, "notes": ["A Bader charge is not an oxidation state: in a salt it's usually smaller, and in an alloy it also counts how the atoms share the space.", "Our own script averages the atoms' charges, and gives any maximum of the density on a bond between two like atoms of a non-metal or metalloid to those atoms.", "The remaining notes are on the crystal's structure and ground state.", "The gap of a halide in r²SCAN+rVV10 is typically 25 to 35% too narrow, by our tests."], "structure": {"cell": {"a": 7.723, "b": 7.421, "c": 9.852, "beta": 109.61}, "sites": [["Cs", "2e", 0.2511, 0.25, 0.4432], ["Na", "2e", 0.7305, 0.25, 0.8074], ["Ba", "2e", 0.2702, 0.25, 0.9433], ["Br", "2e", 0.9364, 0.25, 0.6343], ["Br", "2e", 0.9498, 0.25, 0.0889], ["Br", "4f", 0.4738, 0.5116, 0.7802]], "relaxed_in": "r²SCAN+rVV10", "starting_structure": "a calculated one from the Alexandria database"}, "values": {"mean_charges_e": {"Cs": 0.86, "Na": 0.85, "Ba": 1.57, "Br": -0.82}, "mean_basin_volumes_Å3": {"Cs": 41.1, "Na": 9.7, "Ba": 28.6, "Br": 45.4}}, "ground_state": {"method": "r²SCAN+rVV10", "program": "our DFT code", "energy_above_hull_meV_per_atom": 103, "magnetic_order": "none"}, "run_times": {"this_property": ["Our DFT code, r²SCAN+rVV10 single point with Bader charges (14 atoms, 72 k-points): 20 s on 16 vCPUs (Intel Xeon)."]}}